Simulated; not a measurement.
{"formula": "In2SnSe4", "space_group": "C2/m", "property": "surface energy and work function", "of": {"face": "(0 0 1)", "termination": "half a plane of SnSe2, with In at 1.77 Å beneath it as cut"}, "method": {"name": "r²SCAN+rVV10 on a slab", "program": "dft", "known_error": "In our r²SCAN tests, work functions were 0.2 eV too low on average and up to 0.7 (37 faces of 16 crystals), and five elements' mean surface energies within 21% of measurement; compounds' are untested."}, "notes": ["The surface stress is rough: in our test on one face of a metal, it went from 0.8 to 1.9 N/m with the mesh and the thickness.", "The cut leaves half of one plane on each side, and a face that ends in a whole plane can have very different values.", "The cut breaks 9.9 In–Se (2.70 to 2.91 Å) and 3.3 Sn–Se (2.97 Å) bonds per nm², for the two new faces together.", "The slab is bare and stoichiometric. A learned potential (PET-OMat) chose its cut and starting positions, from which r²SCAN+rVV10 relaxed it, with its middle held. A reconstruction may have been missed, and no other thickness was tried.", "The values leave out spin–orbit coupling."], "caution": "The crystal's structure or ground state is in some doubt; see the notes after the results.", "structure": {"cell": {"a": 14.916, "b": 4.05, "c": 6.808, "beta": 113.47}, "sites": [["In", "4i", 0.2659, 0, 0.2827], ["Sn", "2a", 0, 0, 0], ["Se", "4i", 0.1302, 0, 0.4623], ["Se", "4i", 0.3563, 0, 0.0085]], "relaxed_in": "r²SCAN+rVV10", "starting_structure": "a calculated one from the Alexandria database", "slab": {"atoms": 42, "thickness_A": 18.7, "surface_cell": {"a": 4.05, "b": 14.92, "gamma": 90.0}}}, "values": {"surface_energy_J_per_m2": 0.42, "work_function_eV": 4.95, "tensile_surface_stress_averaged_over_directions_N_per_m": 0.6, "outer_atoms_move_out_from_slab_middle_A": {"Se": -0.05, "Sn": -0.22}}, "ground_state": {"method": "r²SCAN+rVV10", "program": "dft", "energy_above_hull_meV_per_atom": 38, "magnetic_order": "none"}, "notes_on_the_results": {"notes": ["The slab has a gap of 0.11 eV, at whose middle the Fermi level is taken.", "The remaining notes are on the crystal's structure and ground state.", "The ground state's bands, in r²SCAN+rVV10, touch or overlap only slightly, and that functional can close a real gap."]}, "run_times": {"this_property": ["The learned potential PET-OMat, first guess at the structure, which DFT may not use (7 atoms): 7 s on 4 vCPUs (AMD EPYC).", "The learned potential PET-OMat, screening and relaxations of candidate slabs, 3 runs (at most 112 atoms): from 42 s (1 face) to 2.9 min (15 faces) on 16 vCPUs, summing to 4.8 min.", "r²SCAN+rVV10 relaxation in a fixed cell, 3 runs (cell with vacuum, 6 steps): from 41 s (21 atoms, 45 k-points) to 66 s (42 atoms, 27 k-points) on 16 vCPUs (AMD EPYC), summing to 2.7 min.", "r²SCAN+rVV10 single point, 6 runs: from 24 s (7 atoms, 1,078 k-points) to 78 s (42 atoms, 56 k-points, cell with vacuum) on 16 vCPUs (AMD EPYC), summing to 4.1 min.", "r²SCAN+rVV10 single point with band energies, 3 runs (cell with vacuum): from 47 s (28 atoms, 56 k-points, bands at 16 k-points) to 2.4 min (21 atoms, 98 k-points, bands at 32 k-points) on 16 vCPUs, summing to 5.3 min.", "Together these used 4.5 vCPU-hours.", "These runs were for 3 cuts of its faces together."]}}